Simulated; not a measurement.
{"formula": "Sr2MgBr6", "space_group": "P2_1/c", "property": "refractive index and optical absorption", "method": {"name": "r²SCAN+rVV10 by independent particles, moved to HSE06's gap, without excitons, local fields, phonons or spin–orbit coupling", "program": "dft", "known_error": "In our tests on 54 crystals with direct gaps over 1.2 eV, it missed the refractive index measured below the gap by 3% on average, while Abbe numbers were about a quarter too high, and absorption near the edge was often only half the measured."}, "notes": ["The onsets rest on HSE06's gap, which is too narrow in such halides, and leave out excitons, which lower a real edge and so take back part of that error. In our tests on five, that gap lay from 1.5 eV under the measured edge of absorption to 0.3 above it.", "The remaining notes are on the crystal's structure and ground state.", "The gap of a halide in r²SCAN+rVV10 is typically 25 to 35% too narrow, by our tests."], "caution": "Some of these results are doubtful; see the notes after them.", "structure": {"cell": {"a": 6.84, "b": 7.854, "c": 11.88, "beta": 123.97}, "sites": [["Sr", "4e", 0.2866, 0.1089, 0.7469], ["Mg", "2a", 0, 0, 0], ["Br", "4e", 0.135, 0.0284, 0.2534], ["Br", "4e", 0.2185, 0.6949, 0.0562], ["Br", "4e", 0.3816, 0.1706, 0.0573]], "relaxed_in": "r²SCAN+rVV10", "starting_structure": "a calculated one from the Alexandria database"}, "values": {"refractive_index_at_long_wavelengths": 1.86, "electronic_permittivity": 3.45, "refractive_index_at_589_nm": 1.89, "refractive_index_at_589_nm_by_polarisation": {"at 24° from a": 1.89, "at 58° from c": 1.89, "along b": 1.9}, "birefringence_at_long_wavelengths": 0.013, "birefringence_at_589_nm": 0.013, "abbe_number": 35, "onset_of_direct_absorption_at_1_per_μm_eV": 5.7, "onset_above_band_gap_eV": 0.1, "onset_of_direct_absorption_at_10_per_μm_eV": 6.43, "direct_absorption_at_589_nm_per_μm": 0, "efficiency_of_an_ideal_solar_cell_0.5_μm_thick_by_direct_absorption_percent": 0.0}, "ground_state": {"method": "r²SCAN+rVV10", "program": "dft", "energy_above_hull_meV_per_atom": 0, "magnetic_order": "none"}, "notes_on_the_results": {"notes": ["Every transition is moved up by 0.46 eV, which makes the least direct gap 5.61 eV, as in HSE06. That is also its band gap.", "The transition across r²SCAN+rVV10's least direct gap, at Γ, is allowed: its Kane energy 2|p|²/m is 3.74 eV, as a mean over polarisations. Another strong transition lies only 0.11 eV higher, and isn't counted.", "Some polarisation reaches 1 per μm at 5.63 eV, and at 5.84 eV all of them do, a spread of 0.21 eV. The first polarisation lies at 7° from c and the last along b, 90° apart.", "Up to 13 eV, the mean ε₂, smoothed by 0.1 eV, has a peak of 7.4 at 7.7 eV.", "Spin–orbit coupling, which is left out, narrows the least direct gap by 0.15 eV, and may move the onsets by as much."]}, "run_times": {"this_property": ["HSE06 single point with band energies (18 atoms, 12 k-points, bands at 6 k-points): 16 s on 16 vCPUs (AMD EPYC).", "r²SCAN+rVV10 single point with independent-particle optics (18 atoms, 36 k-points, 185 bands, k·p interpolation between the k-points): 2.0 min on 4 vCPUs (AMD EPYC).", "r²SCAN+rVV10 single point with independent-particle optics (18 atoms, 36 k-points, 1 k-point for the optics, 72 empty bands): 22 s on 16 vCPUs (AMD EPYC).", "Together these used 18 vCPU-minutes."]}}